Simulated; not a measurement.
{"formula": "SrLu2O4", "space_group": "Fd-3m", "property": "effective masses", "method": {"name": "r²SCAN without spin–orbit coupling or phonons, as the bare bands' conductivity masses, averaged over each edge's carriers at 300 K", "program": "The DFT code and BoltzTraP2 26.3.1", "known_error": "In our tests against HSE06 with spin–orbit coupling, r²SCAN's mean masses were 8% off for the electrons of 12 semiconductors and 13% off for the holes of nine, which were mostly too light."}, "notes": ["The distance to the next band is the least at one k-point, among the states within 0.1 eV of the edge.", "r²SCAN puts lutetium's filled 4f level too high, so it may form the valence top here or mix into it, where a real crystal's doesn't.", "The remaining notes are on the crystal's structure and ground state.", "The gap in r²SCAN is typically 20 to 30% too narrow, by our tests."], "caution": "Some of these results are doubtful; see the notes after them.", "structure": {"origin_choice": 2, "cell": {"a": 9.608}, "sites": [["Sr", "8a", 0.125, 0.125, 0.125], ["Lu", "16d", 0.5, 0.5, 0.5], ["O", "32e", 0.2677, 0.2677, 0.2677]], "relaxed_in": "r²SCAN", "starting_structure": "a calculated one from the Alexandria database"}, "values": {"electron_mass_mₑ": 0.42, "electron_density_of_states_mass_mₑ": 0.41, "effective_density_of_conduction_states_at_300_K_per_cm3": 6.6e+18, "conduction_bottom_at": "Γ", "distance_to_the_next_conduction_band_eV": 0.83, "hole_mass_mₑ": 2.2, "hole_density_of_states_mass_mₑ": 8.9, "effective_density_of_valence_states_at_300_K_per_cm3": 6.7e+20, "valence_top_at": "X", "distance_to_the_next_valence_band_eV": 0.0}, "ground_state": {"method": "r²SCAN", "program": "dft", "energy_above_hull_meV_per_atom": 39, "magnetic_order": "none"}, "notes_on_the_results": {"notes": ["Two bands meet at the valence top.", "With spin–orbit coupling the valence top is at Γ, so the holes' masses may differ from these.", "The remaining notes are on the crystal's structure and ground state.", "The crystal lies 39 meV per atom above another structure of this formula, one from the Materials Project in space group Pnma."]}, "run_times": {"this_property": ["r²SCAN single point with band energies, 3 runs (14 atoms, 4×4×4 k-mesh): from 8 s (bands at 1 k-point) to 20 s (bands at 63 k-points) on 4 vCPUs (AMD EPYC), summing to 39 s.", "r²SCAN single point with band energies, 4 runs (14 atoms, 4×4×4 k-mesh): from 12 s (bands at 96 k-points) to 30 s (bands at 320 k-points) on 16 vCPUs (AMD EPYC), summing to 68 s.", "BoltzTraP2, band interpolation and Boltzmann transport (14 atoms, 10 bands, 385 irreducible k-points): 12 s on 4 vCPUs (Intel Xeon).", "Together these used 22 vCPU-minutes."]}}